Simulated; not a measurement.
{"formula": "URuGa", "space_group": "P-62m", "property": "optical response and colour of a metal", "method": {"name": "r²SCAN", "program": "dft", "known_error": "In our tests on 21 metals, its reflectance near 633 nm missed the measured one by 4 percentage points in the median, but by 19 to 28 in copper, TiN and AuAl₂, and in an earlier test by 38 in VN."}, "notes": ["The spectrum is that of independent particles, without local fields or spin–orbit coupling. The free electrons' damping isn't calculated, but taken as 0.1 eV. The transitions between bands are smeared by 0.1 eV, and their lifetimes, which would smooth peaks and dips, are left out.", "A reflectance is a flat surface's at normal incidence, and the colour is that of its mirror reflection in daylight. They and ε are means over polarisations. The film is free-standing and has that mean ε, and the sunlight is AM1.5G. The sphere is far smaller than the wavelength, and a value for a range is a mean over photon energy.", "These are the figures of the magnetic order that is given, and can change much with that order. The plasma energy and colour can be far off if the moments are false. Correlation, which makes the electrons of a narrow f band heavier, is left out, so the real plasma energies are probably lower. r²SCAN misplaces the f levels of uranium, so the transitions from or to them are unreliable.", "The lowest plasmon is taken as the first energy at which ε₁ rises through zero with an ε₂ under 2, or under 5 if that zero is sharp. The strongest peak of energy loss can lie far higher. Over 8 eV ε₁ often grazes zero, so the plasmon can be many eV wide, and another zero could have counted. Its energy hasn't been tested against measurement.", "The remaining notes are on the crystal's structure and ground state.", "A partly filled 5f shell has several states in r²SCAN, and a calculation can end in one that is up to 0.1 eV per atom above the lowest, with another gap and another ranking of the magnetic orders. In our tests, r²SCAN's volumes for metals with moments on uranium ran from 4% too small to 7% too large.", "DFT can miss strong correlation in the 5f bands of uranium, so the real states at the Fermi level may be quite different.", "r²SCAN can give a metal moments that are too large, or that the real one lacks, and can choose the wrong order."], "caution": "The crystal's structure or ground state is in some doubt; see the notes after the results.", "values": {"unscreened_plasma_energy_of_free_electrons_eV": 2.52, "least_unscreened_plasma_energy_over_polarisations_eV": 2.45, "polarisation_of_plasmon_and_onset": "none, as they are those of the mean ε", "lowest_plasmon_eV": 15.65, "interband_onset_eV": null, "reflectance_percent": {"450 nm": 54, "550 nm": 55, "633 nm": 57, "650 nm": 57}, "permittivity_at_633_nm": {"ε1": 3.9, "ε2": 27}, "interband_ε2": {"0.5 eV": 90, "0.75 eV": 61, "1 eV": 45, "1.25 eV": 37, "1.5 eV": 31, "2 eV": 27, "3 eV": 21, "5 eV": 11}, "colour_CIELAB": {"L*": 79, "a*": 0, "b*": 1, "C*": 1}, "sunlight_absorbed_by_an_opaque_piece_percent": 40, "daylight_through_a_10_nm_film_percent": 17, "width_of_hyperbolic_range_eV": 0.0, "absorption_of_a_small_sphere_in_water_um2_per_um3": {"400 to 700 nm": 11, "700 to 1350 nm": 4.1}, "mean_interband_ε2_from_800_to_2500_nm": 49}, "structure": {"cell": {"a": 6.858, "c": 4.047}, "sites": [["U", "3f", 0.4249, 0, 0], ["Ru", "1a", 0, 0, 0], ["Ru", "2d", "1/3", "2/3", 0.5], ["Ga", "3g", 0.7648, 0, 0.5]], "relaxed_in": "r²SCAN", "starting_structure": "a calculated one from the Materials Project"}, "ground_state": {"method": "r²SCAN", "program": "dft", "energy_above_hull_meV_per_atom": 0, "magnetic_order": "ferromagnetic"}, "notes_on_the_results": {"notes": ["The free electrons' plasma energy is 2.52 eV (2.5 across c and 2.7 along c). The mean ε₁ first rises through zero at 0.66 eV, but with an ε₂ of 68 that is too damped to count as a plasmon. The lowest zero that is sharp, or has little loss, is the plasmon at 15.65 eV.", "The mean ε₂ of the transitions between bands is already over 1 at 0.3 eV, the lowest energy that is looked at, so no onset is given. A clear window, in which it stays under 1 just above the plasmon, is looked for only where the plasmon lies under 5 eV.", "The absorption of a small sphere of it in water has no strong, clear peak between 0.5 and 5 eV, but rises to 51 μm² per μm³ by 5 eV. The sphere's plasmon needs ε₁ near −3.5 and a small ε₂.", "From 2.34 eV to 3.06 eV, ε₁ is negative for one polarisation and positive for another, and that is the widest of several such stretches. But to count as hyperbolic it has to be larger in size than ε₂ in both, and no such range is 0.05 eV wide. Within that stretch it comes nearest at 2.82 eV, where ε is 1.6 + 21i across c and −1.5 + 20i along c.", "The remaining notes are on the crystal's structure and ground state.", "The ground state's moments on uranium are the spins alone, without the orbital moments that spin–orbit coupling brings. The real moments on uranium, and their order, may be quite different, and in many such metals they vanish."]}, "run_times": {"this_property": ["r²SCAN single point with independent-particle optics (9 atoms, 588 k-points, 100 empty bands, spin-polarised): 21 min on 16 vCPUs (AMD EPYC)."]}}